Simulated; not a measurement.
{"formula": "Li4GeS4", "space_group": "Pnma", "property": "the gap, split-off energies, and Rashba and valley splittings of an insulator", "method": {"name": "a study of the band edges with spin–orbit coupling, starting from the crystal as relaxed in r²SCAN", "program": "dft", "settings": {"functional": "r2SCAN"}, "run_in": "r²SCAN with spin–orbit coupling", "as_run": ["The DFT code calculated the crystal again in r²SCAN with spin–orbit coupling, self-consistently and with no atom moved."], "in_general": "The DFT code finds the band edges self-consistently with spin–orbit coupling, on the ground state's structure. A Rashba or other linear coefficient is half the slope at which the spins' branches part, from where time reversal joins them. In r²SCAN, split-off energies lie typically 5% under the measurements in Carrier and Wei (arXiv:cond-mat/0403409). One giant Rashba splitting matches Sakano's photoemission (arXiv:1205.3005). The gaps are too narrow. The DFT code gives the levels and spins. Our own scripts take their differences and slopes, and take the crystal field out of a split-off energy by Hopfield's model."}, "notes": ["The DFT code calculated the crystal again in r²SCAN with spin–orbit coupling, self-consistently and with no atom moved.", "The crystal has an inversion, which with time reversal keeps every level twofold, so no band's spins are split."], "structure": {"cell": {"a": 14.056, "b": 7.744, "c": 6.172}, "sites": [["Li", "4a", 0, 0, 0], ["Li", "4c", 0.0874, 0.25, 0.3724], ["Li", "8d", 0.1778, 0.5012, 0.8135], ["Ge", "4c", 0.4112, 0.25, 0.851], ["S", "4c", 0.0621, 0.25, 0.7684], ["S", "4c", 0.414, 0.25, 0.2091], ["S", "8d", 0.1563, 0.5141, 0.2186]], "relaxed_in": "r²SCAN", "starting_structure": "a measured one from the Crystallography Open Database"}, "values": {"band_gap_with_spin–orbit_coupling_in_r²SCAN_in_eV": 2.96, "split-off_energy_of_the_valence_edge_in_r²SCAN_in_eV": null, "spin_splitting_at_the_valence_edge_in_r²SCAN_in_meV": 0, "linear_coefficient_of_the_valence_edge's_spin_splitting_in_r²SCAN_in_eV_Å": 0, "share_of_Rashba's_pattern_in_the_valence_edge's_spins_in_r²SCAN_in_%": 0, "share_of_the_valence_edge's_spins_on_one_axis_in_r²SCAN_in_%": null, "overall_share_of_the_valence_edge's_spins_on_one_axis_in_r²SCAN_in_%": null, "split-off_energy_of_the_conduction_edge_in_r²SCAN_in_eV": null, "spin_splitting_at_the_conduction_edge_in_r²SCAN_in_meV": 0, "linear_coefficient_of_the_conduction_edge's_spin_splitting_in_r²SCAN_in_eV_Å": 0, "share_of_Rashba's_pattern_in_the_conduction_edge's_spins_in_r²SCAN_in_%": 0, "share_of_the_conduction_edge's_spins_on_one_axis_in_r²SCAN_in_%": null, "overall_share_of_the_conduction_edge's_spins_on_one_axis_in_r²SCAN_in_%": null, "valley_splitting_of_the_valence_edge_in_r²SCAN_in_meV": 0}, "notes_on_the_results": {"notes": ["Band gap with the coupling: 2.96 eV, indirect, from Γ to a point near k = (0, 0, 0.33), against 2.97 eV without it. At the valence edge's k-point the direct gap is only 78 meV wider. Here k is in the reciprocal axes of the conventional cell.", "Without the coupling, neither edge is a threefold level that lies clear of the other bands, so no split-off energy is given."]}, "run_times": {"this_calculation": ["r²SCAN+SOC single point with band energies (36 atoms, 18 k-points, with a search for the band edges over many further k-points): 38 s on 16 vCPUs (AMD EPYC)."]}}